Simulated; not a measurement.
{"formula": "Sc2V3Si4", "space_group": "P4_12_12", "property": "relaxed structure and formation energy", "method": {"name": "r²SCAN", "program": "dft", "known_error": "On magnetic metals in our tests, it missed measured formation enthalpies by 0.08 eV per atom and volumes by 2% on average. Its competing phases and elements may have used one too. Put on one zero, their energies agreed within 0.13 meV per atom in nine of ten, but about one magnetic run in fifty ended in another state."}, "notes": ["A learned potential took the relaxation's first steps, and DFT finished it. No distortion of lower symmetry was looked for, except any that an order of spins or orbitals brings, so the crystal may be unstable against one.", "The hull is built from a list of measured and predicted phases of these elements, in the same method. Most of those were relaxed by a learned potential and then loosely by DFT, which in a few left the potential's cell as it was.", "In our tests the cohesive energies of 22 transition metals missed by 0.4 eV per atom on average, and a compound carries its elements' errors in proportion.", "The states at the Fermi level are averaged over about 0.1 eV.", "A label such as V1 counts that element's sites, in the structure's order.", "Our list of phases has no other structure of this formula, so none was compared."], "caution": "Some of these results are doubtful; see the notes after them.", "structure": {"cell": {"a": 6.605, "c": 12.228}, "sites": [["Sc", "8b", 0.0021, 0.3376, 0.2196], ["V", "4a", 0.1689, 0.1689, 0], ["V", "8b", 0.0084, 0.8433, 0.1236], ["Si", "8b", 0.0408, 0.294, 0.8141], ["Si", "8b", 0.1297, 0.7965, 0.9303]], "relaxed_in": "r²SCAN", "before_relaxation": {"source": "a calculated one from the Materials Project", "space_group": "P4_12_12", "cell": {"a": 6.609, "c": 12.238}, "sites": [["Sc", "8b", 0.0018, 0.3374, 0.2198], ["V", "4a", 0.1687, 0.1687, 0], ["V", "8b", 0.0084, 0.8434, 0.1234], ["Si", "8b", 0.0407, 0.2939, 0.8141], ["Si", "8b", 0.1298, 0.7962, 0.9304]]}}, "values": {"formation_energy_eV_per_atom": -0.78, "energy_above_hull_meV_per_atom": 0, "cohesive_energy_eV_per_atom": 5.31, "band_gap_eV": 0.0, "states_at_fermi_level_per_eV_per_atom": 0.42, "unenhanced_sommerfeld_coefficient_mJ_per_K2_per_mol_of_atoms": 1.0, "density_g_per_cm3": 4.42, "volume_Å3_per_atom": 14.82, "magnetic_order": "ferrimagnetic", "kind_of_order_is_decided_in_this_method": false, "net_moment_μB_per_formula_unit": 0.0, "dimensions_of_bonding": 3, "is_polar": false, "nearest_neighbours_Å": {"Si–Si": 2.4, "V–Si": 2.42, "Sc–Si": 2.66}, "neighbours": {"Sc": "7 Si at 2.66 to 2.86 Å, 8 V at 3.11 to 3.56 Å and 3 Sc (1 at 3.26 and 2 at 3.41 Å)", "V1": "6 Si (2 at 2.56, 2 at 2.59 and 2 at 2.62 Å), 4 V (2 at 2.83 and 2 at 2.87 Å) and 4 Sc at 3.11 Å", "V2": "6 Si at 2.42 to 2.55 Å, 2 V at 2.83 and 2.87 Å and 6 Sc at 3.15 to 3.56 Å [2 more V at 3.39 Å]", "Si1": "1 Si at 2.40 Å, 5 V at 2.42 to 2.59 Å and 3 Sc (1 at 2.69, 1 at 2.71 and 1 at 2.78 Å)", "Si2": "1 Si at 2.40 Å, 4 V at 2.44 to 2.62 Å and 4 Sc at 2.66 to 2.86 Å"}, "lowest_mixture_of_other_formulas": [{"formula": "Sc2V4Si5", "space_group": "Ibam", "share_of_atoms": 0.407, "formation_energy_eV_per_atom": -0.725, "structure_is_by_analogy": true}, {"formula": "ScSi", "space_group": "Cmcm", "share_of_atoms": 0.296, "formation_energy_eV_per_atom": -0.87, "structure_is_from": "the Materials Project"}, {"formula": "V5Si3", "space_group": "I4/mcm", "share_of_atoms": 0.296, "formation_energy_eV_per_atom": -0.622, "structure_is_from": "the Materials Project"}], "energy_above_that_mixture_meV_per_atom": -43}, "notes_on_the_results": {"notes": ["The formation energy is relative to hcp Sc (ferromagnetic in r²SCAN, unlike the real metal; the moments lower it by about 40 meV per atom), bcc V and diamond Si.", "The relaxed crystal is itself among the listed phases, one from the Materials Project, and the Materials Project or the COD lists a sample in its space group.", "The magnetic order is undecided, since the lowest states are too close to rank with confidence. DFT often gives a metal weak moments that the real one lacks, so this one's may not be real."]}, "run_times": {"relaxation_and_ground_state": ["The learned potential PET-OMat, first guess at the structure, which DFT may not use (36 atoms): 13 s on 4 vCPUs (Intel Xeon).", "r²SCAN single point (36 atoms, 16 k-points, spin-polarised): 83 s on 4 vCPUs (AMD EPYC).", "r²SCAN single point, 16 runs: from 18 s (36 atoms, 100 k-points, light settings) to 6.6 min (72 atoms, 54 k-points, spin-polarised, light settings) on 16 vCPUs (AMD EPYC), summing to 34 min.", "r²SCAN relaxation, 2 runs (36 atoms, 72 k-points, spin-polarised, 5 steps): 2.0 to 2.1 min each on 16 vCPUs (AMD EPYC).", "r²SCAN single point with band energies (36 atoms, 192 k-points, bands at 63 k-points, spin-polarised): 3.1 min on 16 vCPUs (AMD EPYC).", "Together these used 11 vCPU-hours."]}}